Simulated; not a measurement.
{"formula": "Li2GeO3", "space_group": "Cmc2_1", "property": "the elastic constants, and the bulk, shear and Young's moduli", "method": {"name": "small strains, starting from the crystal as relaxed in PBE+D3", "program": "our DFT code", "run_in": "PBE+D3", "as_run": ["Our DFT code strained the relaxed crystal, in PBE+D3."], "in_general": "The cell is strained slightly along each independent direction, its atoms are relaxed, and the elastic constants are read from the stresses, in the ground state's own method and magnetic order. The moduli are Hill's means for a dense polycrystal at 0 K. They say how a perfect crystal gives at first, and nothing of when it yields or breaks. Our DFT code, VASP or ABINIT gives the forces and stresses, and our own scripts fit the constants to them. Outside our DFT code they also relax the atoms, and they correct VASP's stress for its cutoff."}, "notes": ["Our DFT code strained the relaxed crystal, in PBE+D3."], "values": {"bulk_modulus_in_GPa": 75, "shear_modulus_in_GPa": 42, "Young's_modulus_in_GPa": 107}, "structure": {"cell": {"a": 9.569, "b": 5.445, "c": 4.872}, "sites": [["Li", "8b", 0.1751, 0.1588, 0], ["Ge", "4a", 0, 0.3196, 0.4906], ["O", "4a", 0, 0.3614, 0.8651], ["O", "8b", 0.1549, 0.1796, 0.3954]], "relaxed_in": "PBE+D3", "starting_structure": "a measured one from the Crystallography Open Database"}, "notes_on_the_results": {"notes": ["Elastic constants in GPa (atoms relaxed under strains of about 1%, x along a and y in the plane of a and b): C₁₁ = 133, C₁₂ = 48.8, C₁₃ = 48.9, C₂₂ = 122, C₂₃ = 45.8, C₃₃ = 135, C₄₄ = 51.5, C₅₅ = 43.7, C₆₆ = 36.4.", "A polycrystal, by Hill's mean: bulk modulus 75.1 GPa, shear modulus 42.4 GPa, Young's modulus 107 GPa, Poisson's ratio 0.26."]}, "run_times": {"this_calculation": ["Our DFT code, PBE+D3 relaxation in a fixed cell for the elastic constants, 7 runs (12 atoms, 144 k-points): from 8 s (2 steps) to 53 s (6 steps) on 4 vCPUs (Intel Xeon), summing to 3.9 min."]}}